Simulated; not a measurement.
{"formula": "Pb2CuNpO6", "space_group": "C2/m", "property": "magnetic ground state among collinear orders", "method": {"name": "r²SCAN", "program": "dft", "known_error": "On compounds of Ce, Yb and the actinides in our tests, it told rightly whether a magnet has a net moment or is an antiferromagnet in 29 of 41, and gave moments to 30 of 43 that have no magnetic order."}, "notes": ["The moments are spins alone, and a site's is that within a sphere whose radius is about 0.4 of its atom's shortest bond.", "A label such as O1 counts that element's sites, in the structure's order.", "The values with spin–orbit coupling rest on a further run, with no atom moved and the spins started along c. All the others leave it out. A small change in an actinide's spin doesn't show that the coupling matters little.", "r²SCAN binds monovalent Cu in oxides too weakly against divalent Cu and the metal, by about 0.1 eV for each Cu atom in our test against measurement. So it makes Cu₂O unstable against CuO and Cu, though the real one is stable.", "A partly filled 5f shell has several states in r²SCAN, and a calculation can end in one that is up to 0.1 eV per atom above the lowest, with another gap and another ranking of the magnetic orders.", "The moments on neptunium are the spins alone, without the orbital moment, which opposes the spin and is usually as large or larger. The real moments on neptunium, and their order, may be quite different, or they may vanish.", "r²SCAN puts the filled 5f levels of neptunium too high and the empty ones too low, so the real gap may be much wider than r²SCAN's, as it was by 1.5 to 2 eV in our tests of three dioxides."], "caution": "Some of these results are doubtful; see the notes after them.", "values": {"magnetic_order": "antiferromagnetic", "kind_of_order_is_decided_in_this_method": true, "net_moment_μB_per_formula_unit": 0.0, "site_moments_μB": {"Cu": [0.63, -0.63], "Np": [1.02, -1.02], "O1": [0.04, -0.04]}, "with_spin_orbit": {"sizes_of_spin_moments_μB": {"Cu": 0.63, "Np": 0.94}}, "without_it_on_the_same_k_points": {"sizes_of_spin_moments_μB": {"Cu": 0.63, "Np": 1.02}}, "list_of_orders": [{"order": "the ground state's order (spins opposed in none of the Cu–Np pairs at 4.03 Å, all at 4.39 Å and none of the Cu–Cu pairs at 5.65 Å)", "energy_meV_per_magnetic_atom": -1.8}, {"order": "parallel spins", "energy_meV_per_magnetic_atom": 0}, {"order": "spins opposed in half of the Cu–Np pairs at 4.03 Å, all at 4.39 Å and all of the Cu–Cu pairs at 5.65 Å", "energy_meV_per_magnetic_atom": 16.8}, {"order": "Cu opposed to Np (spins opposed in all of the Cu–Np pairs at 4.03 Å, all at 4.39 Å and none of the Cu–Cu pairs at 5.65 Å)", "energy_meV_per_magnetic_atom": 42}]}, "structure": {"cell": {"a": 10.346, "b": 5.649, "c": 5.75, "beta": 122.03}, "sites": [["Pb", "4i", 0.2557, 0, 0.7939], ["Cu", "2a", 0, 0, 0], ["Np", "2d", 0, 0.5, 0.5], ["O", "4i", 0.2864, 0, 0.3684], ["O", "8j", 0.0526, 0.2406, 0.8153]], "relaxed_in": "r²SCAN", "starting_structure": "a calculated one from the Alexandria database"}, "ground_state": {"method": "r²SCAN", "program": "dft", "energy_above_hull_meV_per_atom": 52}, "notes_on_the_results": {"notes": ["By their coarse meshes of k-points, the list's energies can be several meV off.", "Spins are parallel out to 4.03 Å, and opposed in all of the Cu–Np pairs at 4.39 Å and in none of the Cu–Cu pairs at 5.65 Å. The spins form alternating (100) layers, 4.4 Å apart. The pairs that O bridges at over 140° are Cu–O–Np at 4.03 Å (154°), all parallel; and Cu–O–Np at 4.39 Å (155°), all opposed.", "This is the lowest state found from ten collinear starts. The list's distances and energies, per Cu or Np atom, are from rougher runs with fewer k-points, on the structure relaxed from parallel spins. With the full k-points, and relaxed only where that promised a gain, this state lies 1.8 meV per Cu or Np atom below parallel spins. Relaxing this order promised next to no gain, so its structure is the one to which the parallel start relaxed. The list leaves out further states, from +18.6 up."]}}